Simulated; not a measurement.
{"formula": "Fr2Li3GaO4", "space_group": "Ibam", "property": "spin–orbit splittings at the band edges", "method": {"name": "r²SCAN with spin–orbit coupling", "program": "dft", "known_error": "In our tests on 11 semiconductors with no atom heavier than tellurium, r²SCAN's split-off energies were typically 5% under the measured ones (in Carrier and Wei, arXiv:cond-mat/0403409), while its gaps are usually too narrow, and its spin splittings have had only one test against measurement (Sakano et al., arXiv:1205.3005)."}, "notes": ["The bands, and so the gap, were made self-consistent with spin–orbit coupling, with no atom moved.", "The crystal has an inversion, which with time reversal keeps every level twofold, so no band's spins are split.", "The remaining notes are on the crystal's structure and ground state.", "Nearly all the compounds of Fr from which the hull is built are copies of like elements' compounds, so a missing competing phase is likelier than usual.", "The gap in r²SCAN is typically 20 to 30% too narrow, by our tests."], "values": {"r²SCAN_gap_without_the_coupling_eV": 4.04, "r²SCAN_gap_with_the_coupling_eV": 3.98, "valence_top_at": "Γ", "conduction_bottom_at": "Γ", "valence_spin_splitting_meV": 0, "valence_spin_splitting_coefficient_α_eV_Å": 0, "conduction_spin_splitting_meV": 0, "conduction_spin_splitting_coefficient_α_eV_Å": 0}, "structure": {"cell": {"a": 5.1, "b": 10.149, "c": 12.049}, "sites": [["Fr", "8j", 0.2419, 0.1267, 0], ["Li", "4a", 0, 0, 0.25], ["Li", "8g", 0, 0.2409, 0.25], ["Ga", "4b", 0.5, 0, 0.25], ["O", "16k", 0.2317, 0.3829, 0.1794]], "relaxed_in": "r²SCAN", "starting_structure": "a guess, made by putting other elements into another crystal's structure, with its cell estimated from like compounds, by learned potentials and a fit to DFT's volumes"}, "ground_state": {"method": "r²SCAN", "program": "dft", "energy_above_hull_meV_per_atom": 0, "magnetic_order": "none"}, "notes_on_the_results": {"notes": ["Without the coupling, neither edge is a threefold level that lies clear of the other bands, so no split-off energy is given."]}, "run_times": {"this_property": ["r²SCAN+SOC single point with band energies (20 atoms, 45 k-points, with a search for the band edges over many further k-points): 3.9 min on 16 vCPUs (Intel Xeon)."]}}